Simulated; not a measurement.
{"formula": "AgGaS2", "space_group": "Pna2_1", "property": "band gap", "method": {"name": "HSE06, without phonons or spin–orbit coupling, but for the values that name the coupling", "program": "dft", "known_error": "In our tests on 80 compounds of Cu or Ag, HSE06 missed the measured gap by 0.35 eV on average, and was usually too narrow."}, "values": {"band_gap_eV": 2.39, "gap_type": "direct", "valence_top_at": "Γ", "conduction_bottom_at": "Γ", "least_direct_gap_eV": 2.39, "band_gap_with_spin_orbit_eV": 2.38}, "measured": ["Measured on AgGaS2 (Pna21): band gap 2.7 eV (nanostructure, 295 K, optical absorption)."], "structure": {"cell": {"a": 6.631, "b": 8.043, "c": 6.478}, "sites": [["Ag", "4a", 0.0856, 0.1263, 0], ["Ga", "4a", 0.0689, 0.6261, 0.008], ["S", "4a", 0.0589, 0.6083, 0.6545], ["S", "4a", 0.1001, 0.1404, 0.6097]], "relaxed_in": "r²SCAN", "starting_structure": "a guess, made by putting other elements into another crystal's structure, and relaxing or resizing it with learned potentials"}, "ground_state": {"method": "r²SCAN", "program": "dft", "energy_above_hull_meV_per_atom": 0, "band_gap_eV": 1.71, "magnetic_order": "none"}, "notes_on_the_results": {"notes": ["The gap with spin–orbit coupling is HSE06's, less the 0.01 eV that the coupling takes from the gap in r²SCAN on this structure."]}, "run_times": {"this_property": ["HSE06 single point with band energies (16 atoms, 36 k-points, bands at 4 k-points): 35 s on 16 vCPUs (AMD EPYC).", "r²SCAN+SOC single point with band energies (16 atoms, 36 k-points, with a search for the band edges over many further k-points): 98 s on 16 vCPUs (AMD EPYC).", "Together these used 35 vCPU-minutes.", "Of these, the runs added for a study of the band edges with spin–orbit coupling (methods run: r²SCAN+SOC) used 26 vCPU-minutes.", "A calculation may also rest on runs that weren't added for it."]}}